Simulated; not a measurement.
{"property": "core-level binding energies and their shifts (XPS)", "surface": "bare Si(100), with buckled dimers (p(2×2))", "species": "HfI4 (hafnium tetraiodide), adsorbed whole. Its Hf is bonded to 2 Si of the surface; 2 of its I are each bonded to 1 Si of the surface.", "structure_from": "r²SCAN+rVV10 in our DFT code relaxed it, after a search with a learned potential. It's the lowest structure found in which the adsorbate stays whole, and its reactions, which may lead lower, weren't searched for. In that functional it lies at -2.31 eV from the clean slab and the free adsorbate.", "series": ["Core levels after adsorption of compounds of Hf on bare Si(100), with buckled dimers (p(2×2)), changing the ligands", "Core levels after adsorption of the compounds MI4 on bare Si(100), with buckled dimers (p(2×2)), changing the central atom M", "Core levels after adsorption of HfI4 on Si(100), changing how the surface is ended"], "slab": "The slab was cut from the bulk crystal, with 7 atomic layers and an H-capped back. The lowest 2 layers and their H are held. Here its cell has 56 Si, 16 H, Hf and 4 I in all, on 1.18 nm², which makes 0.85 of the added species per nm². The p(2×2) buckling stands in for the real face's closely related c(4×2).", "definition": "A binding energy is the energy that takes one electron out of that atom's core shell, with the other electrons relaxed and the nuclei held, as in the main line of an X-ray photoelectron spectrum (XPS). It counts from the clean face's vacuum level, with the substrate's own lines held where they are on the clean face, as spectra are aligned in practice. A measured spectrum counts from the sample's Fermi level, and so lies several eV lower, so it's the distances between the lines here, the substrate's included, that compare with one. A shift is this line less the other, so that a positive one is a higher binding energy. Its initial-state part is the change in the depth of the shell's Kohn–Sham level without a hole, and its final-state part is the rest, which is negative where the hole is better screened. Satellites, multiplets and vibrations are left out.", "method": "Plane-wave PAW DFT in VASP 6.6.1, in r²SCAN, HSE06 and PBEsol, all on that one structure, with a cutoff of 450 eV, real-space projectors, Gaussian smearing of 0.05 eV, a shifted 2×2 mesh, and the Coulomb kernel cut off across the vacuum. The PAW files are Si_GW, H, Hf_sv_GW and I. Each energy is the difference of two self-consistent total energies, with and without the hole (ΔSCF). The hole is spherical and has no spin, and the rest of the core is frozen. The runs have no spin. The electron leaves the slab. Our own classical correction turns the thin slab, with a hole in every cell, into a thick solid with one hole. It treats the hole as a charge in a layered dielectric (after Komsa and Pasquarello, Phys. Rev. Lett. 110, 095505, 2013), whose permittivity is the slab's own answer to a field in r²SCAN. With a hole the bands' fillings are held, with few or no empty bands, so VASP's warnings of too few bands and of their order are expected. The energy is minimised until a step gains under 3 meV, or for at most 16 steps (twice, if those still gain over 30), in PBEsol from the ground state's orbitals, and then in each other functional from the last one's. That aims at the state which grows out of the ground state, though where the hole pulls an empty level down, electrons can drift into it. HSE06 took one point of that mesh, plus r²SCAN's change from there to the whole mesh. Charges are Bader's, from critic2, and count the hole's own. They're only a rough guide to a shift, since a hole makes its atom's basin swell, and the border between two atoms of one element moves easily. So a species' gain of Bader electrons overstates what the hole draws from the slab, most of all where its atom is bonded to the surface. A bond here is a distance within about 0.4 Å of the sum of two covalent radii.", "scale": "The calculation gives only differences, so each functional is made to match one measured line of each element, which no shift depends on: Hf 4f7/2 at 14.2 eV from the Fermi level in hafnium (as given by the X-Ray Data Booklet), with HSE06 made to match r²SCAN on HfCl4 gas instead; I 3d5/2 at 627.56 eV in HI gas (as given by Beach, 1985); Si 2p3/2 at 107.1 eV in SiH4 gas (our estimate from the 107.3 eV that Ozaki et al., 2016 give for Si 2p, which we take for the doublet's centre). ", "known_errors": "Our lab check was on bare and ended faces of Si, Ge, diamond and SiC, small organic molecules on Si and Ge, and bare III–V faces. r²SCAN missed 31 measured shifts between two lines of one element in one sample by 0.12 eV on average, or 25% of their mean size (HSE06 by 0.12 eV and PBEsol by 0.14 eV), and by 0.6 at most, and had the right sign in 24 of the 25 of 0.2 eV or more. It missed 6 distances between lines of unlike elements by 0.17 eV on average, or 0.06% (HSE06 by 0.16 eV and PBEsol by 0.24 eV), and by 0.3 at most. In a change of those from one species or surface to another it missed by 0.23 eV, or 25% of the changes' mean size. That met our own marks. It had no case like this one, with such a species on this sort of substrate, so these values' errors may be larger. A transition metal's own line in a compound is less sure: r²SCAN missed 6 measured shifts of Ti, Cr, Fe and Co between gases by 0.45 eV on average, or 18% (HSE06 by 0.30 eV). The scale of Hf is set in a metallic crystal, and carries over to other materials less well. On such scales r²SCAN's binding energies of gases were off from measurements by -0.1 to +0.1 eV for Sn, -1.2 to -0.3 eV for Ti, -1.1 to -0.3 eV for Cr, +0.3 to +0.4 eV for Fe and +0.2 to +0.9 eV for Co (at most 0.3%), and no other element was tested. A distance between such a line and another element's has that error too, and shifts between like compounds should be surer. On the molecules by which we chose the PAW files, r²SCAN's shifts differed on average from those of all-electron PySCF, whose whole core relaxes, by 0.04 eV for Hf (2%; 3 molecules; 0.25 eV in the final-state part alone), 0.05 eV for I (1%; 3 molecules; 0.32 eV in the final-state part alone) and 0.18 eV for Si (7%; 6 molecules; 0.11 eV in the final-state part alone). In tests on a few insulators and semiconductors, a line moved by 0.03 eV on average and 0.16 at most with the holes twice as far apart, at the same coverage (21 holes, in PBEsol); by 0.03 eV on average and 0.10 at most with a thicker slab (9 holes, in PBEsol); by 0.01 eV on average and 0.08 at most with a finer k-mesh (15 holes, in PBEsol); by 0.03 eV on average and 0.13 at most with a cutoff of 600 eV and exact projectors (9 holes, in r²SCAN). No shift of a surface species from a free molecule was checked against measurements, and such a one also has the error of the face's vacuum level. The lines are for this coverage, and include the field of the species in the other cells. In three PBEsol tests outside metals, a quarter of the coverage moved a line by 0.14 to 0.37 eV, or 14 to 27% of the species' change to the vacuum level. A line also depends on its structure: bonds 0.02 Å shorter moved one molecule's Hf 4f by 0.22 eV.", "substrate": {"about": "Its own lines are of a hole on one atom near the clean slab's middle, which is only 4 Å under its outermost atoms, moved by their initial-state shifts to the mean of that element's atoms there.", "binding_energy_eV": {"Si 2p3/2": {"r²SCAN": 104.24, "HSE06": 104.29, "PBEsol": 104.34}}, "standard_deviation_of_those_atoms'_levels_in_r²SCAN_eV": {"Si": 0.17}, "electronic_permittivity_in_the_slab's_middle_in_r²SCAN": 13.0, "change_of_the_vacuum_level_from_the_clean_face's_in_r²SCAN_eV": 0.24}, "lines": [{"line": "Hf 4f7/2", "atom": "Hf1", "which_is": "Hf in HfI4, bonded to 4 I, and to 2 Si of the surface", "atoms_like_it_with_itself": 1, "bond_lengths_ang": {"I": [2.74, 2.74, 3.07, 3.11], "surface Si": [2.69, 2.7]}, "height_over_the_clean_face's_outermost_heavy_atom_ang": 2.0, "doubt": "Its energy was slow to settle, probably as electrons drifted into a level that the hole pulls down. So every functional's value may include some or all of that transfer, and a measured line may be split, or lie higher. ", "binding_energy_eV": {"r²SCAN": 20.96, "HSE06": 20.94, "PBEsol": 20.68}, "shifts": [{"from": "free HfI4's Hf bonded to 4 I", "eV": {"r²SCAN": -2.34, "HSE06": -2.4, "PBEsol": -2.28}, "initial-state_part_in_r²SCAN_eV": -0.38, "final-state_part_in_r²SCAN_eV": -1.96}], "in_r²SCAN": {"bader_charge_without_and_with_the_hole_e": [1.78, 1.36], "species'_gain_of_bader_electrons_with_the_hole": 0.8, "correction_for_the_hole's_images_already_included_eV": 2.74}}, {"line": "I 3d5/2", "atom": "I2", "which_is": "I in HfI4, bonded to Hf, and to Si of the surface", "atoms_like_it_with_itself": 2, "bond_lengths_ang": {"Hf": [3.07], "surface Si": [2.57]}, "height_over_the_clean_face's_outermost_heavy_atom_ang": 2.0, "binding_energy_eV": {"r²SCAN": 625.31, "HSE06": 625.31, "PBEsol": 625.21}, "shifts": [{"from": "free HfI4's I bonded to Hf", "eV": {"r²SCAN": -0.99, "HSE06": -1.03, "PBEsol": -1.11}, "initial-state_part_in_r²SCAN_eV": 0.86, "final-state_part_in_r²SCAN_eV": -1.85}], "in_r²SCAN": {"bader_charge_without_and_with_the_hole_e": [-0.48, 0.05], "species'_gain_of_bader_electrons_with_the_hole": 0.34, "correction_for_the_hole's_images_already_included_eV": 2.74}}, {"line": "I 3d5/2", "atom": "I3", "which_is": "I in HfI4, bonded to Hf", "atoms_like_it_with_itself": 2, "bond_lengths_ang": {"Hf": [2.74]}, "height_over_the_clean_face's_outermost_heavy_atom_ang": 3.6, "binding_energy_eV": {"r²SCAN": 624.01, "HSE06": 623.98, "PBEsol": 624.07}, "shifts": [{"from": "free HfI4's I bonded to Hf", "eV": {"r²SCAN": -2.29, "HSE06": -2.36, "PBEsol": -2.25}, "initial-state_part_in_r²SCAN_eV": -0.7, "final-state_part_in_r²SCAN_eV": -1.59}], "in_r²SCAN": {"bader_charge_without_and_with_the_hole_e": [-0.52, 0.09], "species'_gain_of_bader_electrons_with_the_hole": 0.37, "correction_for_the_hole's_images_already_included_eV": 3.0}}, {"line": "Si 2p3/2", "atom": "Si4", "which_is": "surface Si bonded to 3 Si, and to I of the species", "atoms_like_it_with_itself": 2, "bond_lengths_ang": {"Si": [2.34, 2.36, 2.4], "species I": [2.57]}, "height_over_the_clean_face's_outermost_heavy_atom_ang": -0.4, "binding_energy_eV": {"r²SCAN": 105.01, "HSE06": 105.15, "PBEsol": 105.03}, "shifts": [{"from": "the substrate's own line", "eV": {"r²SCAN": 0.77, "HSE06": 0.86, "PBEsol": 0.69}, "initial-state_part_in_r²SCAN_eV": 0.78, "final-state_part_in_r²SCAN_eV": -0.01}], "in_r²SCAN": {"bader_charge_without_and_with_the_hole_e": [0.09, -0.96], "range_of_the_like_atoms'_initial-state_shifts_from_this_one_eV": [0.0, 0.11], "correction_for_the_hole's_images_already_included_eV": 2.6}}, {"line": "Si 2p3/2", "atom": "Si5", "which_is": "surface Si bonded to 3 Si, and to Hf of the species", "atoms_like_it_with_itself": 2, "bond_lengths_ang": {"Si": [2.34, 2.36, 2.42], "species Hf": [2.69]}, "height_over_the_clean_face's_outermost_heavy_atom_ang": -0.2, "binding_energy_eV": {"r²SCAN": 103.48, "HSE06": 103.53, "PBEsol": 103.68}, "shifts": [{"from": "the substrate's own line", "eV": {"r²SCAN": -0.76, "HSE06": -0.76, "PBEsol": -0.66}, "initial-state_part_in_r²SCAN_eV": -0.64, "final-state_part_in_r²SCAN_eV": -0.12}], "in_r²SCAN": {"bader_charge_without_and_with_the_hole_e": [-0.19, -1.31], "range_of_the_like_atoms'_initial-state_shifts_from_this_one_eV": [0.0, 0.05], "correction_for_the_hole's_images_already_included_eV": 2.6}}], "agreement_of_the_functionals": {"shifts_whose_sign_they_agree_on": 5, "shifts_whose_sign_they_disagree_on": 0, "their_mean_span": "0.12 eV, or 8% of the shifts' mean size"}, "clean_face's_top_atoms'_binding_energies_in_r²SCAN_eV": ["Si bonded to 3 Si, 0.0 Å deep: 103.74", "Si bonded to 4 Si, 1.5 Å deep: 104.27", "Si bonded to 3 Si, 0.7 Å deep: 104.46"], "structure": {"about": "In Å, with z along the outward normal. The atoms with lines are numbered, and the rest of the species and the slab's nearest atoms follow.", "cell_ang": [[10.872, 0.0, 0.0], [0.0, 10.872, 0.0], [0.0, 0.0, 23.0]], "atoms": ["Hf1 0.00 0.00 0.00", "I2 -0.31 -3.06 -0.05", "I3 -0.65 2.17 1.53", "Si4 -1.18 -2.99 -2.46", "Si5 -0.24 1.42 -2.27", "I -3.08 -0.40 -0.07", "I 2.30 -0.42 1.43", "Si -1.95 0.55 -3.62", "Si 0.60 -2.03 -3.63", "Si -2.20 -4.86 -3.46", "Si 0.76 3.21 -3.44", "Si -2.86 -1.27 -2.46", "Si 1.44 -0.32 -2.27", "Si -3.37 -3.48 -4.99", "Si -0.70 -0.77 -5.10", "Si 1.99 1.96 -4.99"]}, "run_times": ["the ground state of a slab in VASP, in PBEsol and then r²SCAN, with its answer to a field (77 atoms): 355 s on 16 vCPUs (AMD EPYC).", "the ground state of a slab in VASP, in PBEsol and then r²SCAN and then HSE06 (77 atoms): 420 s on 16 vCPUs (AMD EPYC).", "a core hole of a slab in VASP, in PBEsol and then r²SCAN, 5 runs (77 atoms): 240 to 405 s each on 16 vCPUs (AMD EPYC, Intel Xeon).", "a core hole of a slab in VASP, in PBEsol and then r²SCAN and then HSE06, 5 runs (77 atoms): 338 to 527 s each on 16 vCPUs (AMD EPYC)."]}